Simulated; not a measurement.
{"fragment": "TaH2", "formula": "TaH2", "face": "ε-TaN(10-11)", "about": "Part of a network of reactions for the thermal atomic layer deposition of TaN on itself. The slab was cut from the crystal at rev-vdW-DF2's lattice (a = 5.210, c = 2.913 Å), and is 9.2 Å thick, with its lowest 58% of atoms held and N outermost. In rev-vdW-DF2 it had the lowest surface energy of 12 endings with the film's own formula, of 4 low-index faces that aren't polar, each in its smallest cell. In rev-vdW-DF2's tests of this slab with Cl, CO and an adatom, a finer k-mesh than the energies' moved an energy of adsorption by up to 0.02 eV (0.7%), a wider cell (where the site was the same) by 0.006 eV (0.3%), and more held layers by 0.03 eV (1.1%), where the percentages are of those energies' mean size. Vibrations are taken on a rigid slab, so by the reduced mass the stretch of a bond to one of its N, other than H's, can be a quarter or more too low. The film is taken to be this form of the crystal, though it may grow in another, or be amorphous.", "method": "Plane-wave PAW DFT. rev-vdW-DF2 made the structures and vibrations, from starts that learned potentials proposed, and r²SCAN+rVV10, optB88-vdW and RPBE are single points on those structures. optB88-vdW is close kin to rev-vdW-DF2, so their agreement shows little, and RPBE has no dispersion, so it binds large fragments too weakly. A star marks what is adsorbed. Each fragment is alone in its cell on a clean face, where a film that grows is crowded and rough. Energies are electronic, with no zero-point energy unless they say so. The slab is Ta48N48, with its lowest 56 atoms held, in a cell of 1.12 nm² by 25 Å, with a dipole correction. Its k-mesh is 2×2 shifted for structures and 3×3 shifted for energies, which are extrapolated from a Gaussian smearing of 0.2 eV. Each energy had a search for lower electronic states. rev-vdW-DF2's also tested for a magnet, and the other methods have spin only where it found one. Free molecules and solids were relaxed in rev-vdW-DF2 too, in cells and meshes of their own, and each method has one cutoff for them and the slab. Atoms count as bonded within 1.22 times the sum of their covalent radii plus 0.1 Å, and hollows of different stacking aren't told apart. Wavenumbers are with the slab held still, so by the reduced mass the stretch of a bond to one of its atoms is too low, by up to about half where that atom is much the lighter.", "search": "The learned potential PET-MAD relaxed 32 starts, which were made by docking it at random sites. It then tried 16 changes to the lowest. Another learned potential relaxed 96 more starts. DFT relaxed 3 of the proposed structures.", "known_errors": ["Against 9 binding energies of H, O and small molecules on Ru, Rh and Ir, derived from measurements, the mean absolute error was 0.33 eV (29% of the mean size) in rev-vdW-DF2, 0.49 (43%) in r²SCAN+rVV10, 0.33 (29%) in optB88-vdW and 0.29 (25%) in RPBE. In rev-vdW-DF2, all of them were too strong. RPBE's error is mostly that of NH₃ and two alkanes, which it binds too weakly or not at all. In rev-vdW-DF2, 7 differences between them of over 0.2 eV (0.61 on average) were 25% off, and 100% had the right sign. So rev-vdW-DF2 missed our pass mark (0.2 eV and 25%, with differences under 50% off and 85% right in sign). Trends between faces are barely tested. No measured case had a halogen, a precursor or a large ligand, or was on Mo or a compound.", "In all 26 whole reactions that were checked against tabulated enthalpies (of metal halides, carbonyls and RuO₄), all four methods put the way from the gaseous precursor to the film too far uphill, by a mean 1.6 to 1.9 eV a molecule (47% to 57% of the mean size). Their spread doesn't show this error, and how it's shared among the steps is unknown.", "A random 75 early fragments were searched again, about three times as hard and from another seed. In rev-vdW-DF2 that found a state over 0.1 eV lower (3% of a mean formation energy) in 6 of them, by at most 0.8 eV. The larger ones among them had had about 50 to 65 starts on PET-MAD, where later ones have 112."], "first_starts_that_became_something_else_on_PET-MAD": {"TaH* + H*": 3}, "formation_energy_eV": {"reaction": "Ta(solid) + H2(g) → TaH2*", "rev-vdW-DF2": -0.51, "r²SCAN+rVV10": -0.6, "optB88-vdW": -0.54, "RPBE": -0.17, "range": "0.43 eV, 95% of their mean size (0.09 eV without RPBE)", "signs": "agree"}, "in_rev-vdW-DF2": {"bonded": "Ta to 2 N and 4 Ta; H to 1 Ta (×2)", "bonds_to_the_slab_Å": {"Ta1–N(s)": [2.01, 2.02], "Ta1–Ta(s)": [2.77, 2.88, 3.11, 3.18], "H2–Ta(s)": [1.99], "H3–Ta(s)": [1.93]}, "own_bonds_Å": {"Ta1–H2": 1.93, "Ta1–H3": 1.89}, "bader_charge_e": 0.34, "bader_charges_e": {"Ta1": 1.38, "H2": -0.51, "H3": -0.53}, "work_function_eV": {"clean": 4.28, "with_it": 3.93}, "d_band_centre_of_the_bonded_atoms_when_clean_eV": 0.95, "largest_move_of_a_slab_atom_Å": 0.21, "wavenumbers_cm-1": "100 159 191 496 627 1097 1239 1354 1469", "poses_and_their_eV_above_it_on_the_structures_mesh": [["Ta to 2 N and 4 Ta; H to 1 Ta (×2)", 0.0], ["Ta to 2 N and 4 Ta; H to 1 Ta", 0.18], ["Ta to 2 N and 4 Ta; H to 1 Ta (×2)", 0.4]], "structure_Å": "Ta1 0.00 0.00 0.93; H2 0.22 1.91 1.10; H3 1.84 0.12 1.32; Ta(s) -1.65 0.11 -1.29; Ta(s) 0.31 2.70 -0.73; Ta(s) 0.33 -2.53 -0.85; N(s) 0.43 0.64 -0.93; Ta(s) 2.50 0.02 -0.49; N(s) -1.17 -1.47 0.19"}, "run_times": ["a search for a fragment's poses with the learned potential PET-MAD (99 atoms): 165 s on 16 vCPUs (AMD EPYC).", "relaxations with a learned potential, and not DFT (99 atoms): 16 s on one shared H100.", "rev-vdW-DF2 relaxation of a slab, 4 runs (96 to 99 atoms): 72 to 374 s each on 16 vCPUs (AMD EPYC, Intel Xeon).", "rev-vdW-DF2 single point on a slab, with a search for lower electronic states, 3 runs (96 to 99 atoms): 51 to 1,028 s each on 16 vCPUs (Intel Xeon).", "r²SCAN+rVV10 single point on a slab, with a search for lower electronic states, 2 runs (96 to 99 atoms): 460 to 514 s each on 16 vCPUs (AMD EPYC, Intel Xeon).", "optB88-vdW single point on a slab, with a search for lower electronic states, 2 runs (96 to 99 atoms): 78 to 133 s each on 16 vCPUs (AMD EPYC, Intel Xeon).", "RPBE single point on a slab, with a search for lower electronic states, 2 runs (96 to 99 atoms): 109 to 153 s each on 16 vCPUs (AMD EPYC, Intel Xeon).", "rev-vdW-DF2 force constants of an adsorbate by finite differences in the DFT code (99 atoms): 449 s on 16 vCPUs (AMD EPYC)."]}